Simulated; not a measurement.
{"formula": "Ba2AuF6", "space_group": "Cmce", "property": "Mössbauer parameters", "of": {"nucleus": "197Au"}, "method": {"name": "r²SCAN", "program": "dft", "known_error": "Those of linear gold(I) were 11 to 38% too small, and those of square-planar gold(III) up to 1.9 mm/s off, most of all where the measured one is near zero. These runs use the DFT code's usual PAW data, as the ground state did."}, "notes": ["The hyperfine field rests on the calculated magnetic order, leaves out its orbital and dipolar parts, which can be as large, and isn't given as a value. It has hardly been tested at this nucleus, and may be several times off.", "Spin–orbit coupling is left out, which can move the gradients at and beside Au. In our tests it moved some heavy elements' by next to nothing, and Bi's in Bi₂Se₃ by over half.", "The gradients are those of the magnetic state, whose order, uneven filling of the orbitals or slight distortion can give a site a gradient or an asymmetry that the structure's symmetry forbids.", "The line was fitted to shifts from −1.47 to +2.45 mm/s, so one outside that range may be further off.", "The remaining notes are on the crystal's structure and ground state.", "r²SCAN can choose the wrong magnetic order, or give one to a crystal that really has none."], "caution": "The crystal's structure or ground state is in some doubt; see the notes after the results.", "values": {"sites": {"Au": {"isomer_shift_mm_per_s": null, "quadrupole_splitting_mm_per_s": 0.65, "Vzz_1e21_V_per_m2": 5.84, "asymmetry": 0.57, "Vzz_axis": "at 90° to its shortest bond (to F)", "contact_hyperfine_field_T": null}}}, "structure": {"cell": {"a": 15.114, "b": 6.602, "c": 6.112}, "sites": [["Ba", "8d", 0.3403, 0, 0], ["Au", "4a", 0, 0, 0], ["F", "8d", 0.137, 0, 0], ["F", "8e", 0.25, 0.2484, 0.25], ["F", "8f", 0, 0.1891, 0.5869]], "relaxed_in": "r²SCAN", "starting_structure": "a guess, made by putting other elements into another crystal's structure, and relaxing or resizing it with learned potentials"}, "ground_state": {"method": "r²SCAN", "program": "dft", "energy_above_hull_meV_per_atom": 79, "magnetic_order": "ferromagnetic", "kind_of_order_is_decided_in_this_method": false}, "notes_on_the_results": {"notes": ["The parameters are for atoms at rest. Velocities are for the γ ray of 77.3 keV. The splitting has the sign of eQVzz, for the ground level's tabulated quadrupole moment Q of +547 mb (Stone, IAEA, INDC(NDS)-0833, 2021).", "At Au the isomer shift comes out as −3.68 mm/s.", "At Au the calculation gives a contact hyperfine field of −164.9 T, counted as positive along the crystal's net spin moment.", "By Löwdin's projections in the DFT code, Au's d orbitals hold 9.24 electrons, and dxy + dx²−y² − (dxz + dyz)/2 − dz² is −0.39, with z along the axis of Vzz. These counts move charge from anions to cations, so they compare only between sites with like neighbours, and to about 0.03 electron. A positive imbalance makes Vzz more positive, but uneven p orbitals, which aren't counted, often outweigh it.", "The isomer shift is against a source in Pt, from the density at the nucleus by a straight line that is fitted to the measured shifts of 12 sites. It misses those by nearly a fifth of their range, so the shift isn't given as a value.", "The remaining notes are on the crystal's structure and ground state.", "The magnetic order is undecided, since the lowest states are too close to rank with confidence.", "Without a U, the gap in r²SCAN of a compound with moments on an open d shell can be several times too narrow."]}, "run_times": {"this_property": ["r²SCAN single point with electric field gradients (18 atoms, 120 k-points, spin-polarised): 1.8 min on 4 vCPUs (Intel Xeon).", "r²SCAN single point (18 atoms, 120 k-points, spin-polarised): 25 s on 16 vCPUs (AMD EPYC).", "Together these used 14 vCPU-minutes."]}}